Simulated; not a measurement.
{"formula": "Cs2CdHfS4", "space_group": "Fddd", "property": "electric field gradients and quadrupole couplings", "method": {"name": "r²SCAN+rVV10", "program": "dft", "known_error": "In our tests on 74 crystals, 83 quadrupole couplings of various elements lay typically 10% from the measured ones, and within 25% four times in five, though small ones can be far off."}, "notes": ["The gradients are for atoms at rest. Vzz is the tensor's principal value of largest size. A coupling is the size of eQVzz/h, for the isotope's tabulated quadrupole moment Q (Stone, IAEA, INDC(NDS)-0833, 2021).", "Spin–orbit coupling is left out, which can move the gradients at and beside Hf. In our tests it moved some heavy elements' by next to nothing, and Bi's in Bi₂Se₃ by over half.", "The remaining notes are on the crystal's structure and ground state.", "The gap in r²SCAN+rVV10 is typically 20 to 30% too narrow, by our tests."], "caution": "Some of these results are doubtful; see the notes after them.", "values": {"sites": {"Cs": {"Vzz_1e21_V_per_m2": 4.65, "asymmetry": 0.25, "isotope": "133Cs", "quadrupole_coupling_size_MHz": 0.386, "highest_NQR_line_MHz": 0.082}, "Cd": {"Vzz_1e21_V_per_m2": -7.37, "asymmetry": 0.1}, "Hf": {"Vzz_1e21_V_per_m2": 3.83, "asymmetry": 0.8, "isotope": "177Hf", "quadrupole_coupling_size_MHz": 312, "highest_NQR_line_MHz": 62.2}, "S": {"Vzz_1e21_V_per_m2": 7.01, "asymmetry": 0.18, "Vzz_axis": "towards a neighbouring Cd", "isotope": "33S", "quadrupole_coupling_size_MHz": 11.8, "highest_NQR_line_MHz": 5.91}}}, "structure": {"origin_choice": 2, "cell": {"a": 6.163, "b": 14.086, "c": 24.649}, "sites": [["Cs", "16g", 0.125, 0.125, 0.4462], ["Cd", "8a", 0.125, 0.125, 0.125], ["Hf", "8b", 0.125, 0.125, 0.625], ["S", "32h", 0.104, 0.2768, 0.9292]], "relaxed_in": "r²SCAN+rVV10", "starting_structure": "a calculated one from the Alexandria database"}, "ground_state": {"method": "r²SCAN+rVV10", "program": "dft", "energy_above_hull_meV_per_atom": 69, "magnetic_order": "none"}, "notes_on_the_results": {"notes": ["By Löwdin's projections, S's p orbital along the axis of Vzz holds 1.55 electrons, and the two across it 1.62 each on average. These counts move charge from anions to cations, so they compare only between sites with like neighbours, and to about 0.03 electron. In our tests an imbalance of under 0.2 electron followed the gradient poorly.", "Where the asymmetry is near 1, Vzz's sign and axis say little."]}, "run_times": {"this_property": ["r²SCAN+rVV10 single point with electric field gradients (16 atoms, 80 k-points): 24 s on 16 vCPUs (Intel Xeon).", "r²SCAN+rVV10 single point (16 atoms, 80 k-points): 10 s on 16 vCPUs (AMD EPYC).", "Together these used 9.1 vCPU-minutes."]}}